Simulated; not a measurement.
{"formula": "HoRuB4", "space_group": "Pbam", "property": "Bader charges", "method": {"name": "r²SCAN, with Bader's analysis of the density", "program": "our DFT code", "known_error": "In our tests on ten compounds of lanthanides with 4f in the core, our DFT code's charge on the lanthanide was 0.03 to 0.08 e higher than VASP's, and no other element's differed by more."}, "notes": ["A Bader charge is not an oxidation state: in a salt it's usually smaller, and in an alloy it also counts how the atoms share the space.", "Our own script averages the atoms' charges, and gives any maximum of the density on a bond between two like atoms of a non-metal or metalloid to those atoms.", "Electrons between the atoms, as in an electride, count as an atom's unless the density has a maximum there.", "The remaining notes are on the crystal's structure and ground state.", "Ho is calculated as trivalent, with its 4f electrons held in the core, so their moment and levels are left out. Its PAW file is pslibrary's, regenerated with an added f projector that was set by agreement with VASP."], "values": {"mean_charges_e": {"Ho": 1.73, "Ru": 0.04, "B": -0.44}, "mean_basin_volumes_Å3": {"Ho": 13.0, "Ru": 13.8, "B": 8.3}}, "structure": {"cell": {"a": 5.928, "b": 11.466, "c": 3.54}, "sites": [["Ho", "4g", 0.1285, 0.15, 0], ["Ru", "4g", 0.1403, 0.4073, 0], ["B", "4h", 0.0242, 0.6917, 0.5], ["B", "4h", 0.1122, 0.5468, 0.5], ["B", "4h", 0.1362, 0.9699, 0.5], ["B", "4h", 0.2111, 0.8145, 0.5]], "relaxed_in": "r²SCAN", "starting_structure": "a calculated one from the Materials Project"}, "ground_state": {"method": "r²SCAN", "program": "our DFT code", "energy_above_hull_meV_per_atom": 0, "magnetic_order_without_4f_moments": "none"}, "run_times": {"this_property": ["Our DFT code, r²SCAN single point with Bader charges (24 atoms, 360 k-points): 38 s on 16 vCPUs (AMD EPYC)."]}}